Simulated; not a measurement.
{"formula": "Bi3SeS3", "space_group": "P2_1/m", "property": "orbital make-up of the electronic states", "method": {"name": "r²SCAN+rVV10, with Löwdin's projections of the states", "program": "our DFT code", "known_error": "In our tests on 61 crystals, our DFT code and VASP agreed within 0.05 eV on a centre and 1 point on a share nine times in ten, but another choice of orbitals often changes a share by 10 to 60% of itself, and typically moves a centre by 0.1 eV, or by 0.3 for an early metal's d and 0.7 for a metal's p."}, "notes": ["Our DFT code projects the states on free atoms' orbitals, made orthogonal by Löwdin's method, and our own script averages over energy, so counts and shares are approximate.", "A shell's centre is the mean energy of the middle 80% of its filled states, over all its element's atoms, and its marks are the means around their 10% and 90% points. Its count includes its share of the bonds, so a formally empty shell has one too.", "Energies are from the Fermi level, and states are counted down to −17 eV. A shell may have gaps between its marks, so its centre is a mean and needn't be a level. Weight in a distant band can pull a mark far out, and the centre too.", "Densities of states are of both spins, and are converged to about 5%, except beside narrow peaks and in dips. Those at the Fermi level are averaged over about 0.1 eV, so beside a steep edge they take in its tail.", "The rest of the states lies in shells that aren't named, such as most elements' outer s, or in no orbital, as between the atoms.", "These states are calculated without spin–orbit coupling, which would split Bi 6p and Se 4p."], "caution": "The crystal's structure or ground state is in some doubt; see the notes after the results.", "values": {"filled_shells": {"Bi 6s": {"electrons_per_atom": 2.0, "centre_eV": -11.38, "lower_mark_eV": -14.7, "upper_mark_eV": -4.9}, "Bi 6p": {"electrons_per_atom": 2.3, "centre_eV": null, "lower_mark_eV": null, "upper_mark_eV": -1.6}, "Se 4p": {"electrons_per_atom": 4.5, "centre_eV": -3.85, "lower_mark_eV": -6.9, "upper_mark_eV": -2.2}, "S 3p": {"electrons_per_atom": 4.6, "centre_eV": -3.6, "lower_mark_eV": -6.4, "upper_mark_eV": -2.0}}, "states_at_the_fermi_level_per_eV_per_atom": 0.27, "mean_states_per_eV_per_atom_in_ranges_from_the_fermi_level": {"−1.5 to 0 eV": 0.096, "−0.3 to 0 eV": 0.21, "0 to 0.3 eV": 0.39, "0 to 1.5 eV": 0.46}, "shares_at_the_fermi_level_percent": {"Bi 6p": 70, "S 3p": 12, "Se 4p": 5, "Bi 6s": 1, "the rest": 12}, "states_at_the_fermi_level_per_eV_per_atom_of_its_element": {"Bi 6s": 0.007, "Bi 6p": 0.43, "Se 4p": 0.098, "S 3p": 0.075}}, "structure": {"cell": {"a": 8.922, "b": 3.893, "c": 11.351, "beta": 89.04}, "sites": [["Bi", "2e", 0.114, 0.25, 0.1417], ["Bi", "2e", 0.6402, 0.25, 0.1425], ["Bi", "2e", 0.6557, 0.25, 0.6092], ["Se", "2e", 0.6222, 0.25, 0.8742], ["S", "2e", 0.1235, 0.25, 0.8714], ["S", "2e", 0.1296, 0.25, 0.3771], ["S", "2e", 0.5877, 0.25, 0.3742]], "relaxed_in": "r²SCAN+rVV10", "starting_structure": "a calculated one from the Alexandria database"}, "ground_state": {"method": "r²SCAN+rVV10", "program": "our DFT code", "energy_above_hull_meV_per_atom": 123, "magnetic_order": "none"}, "notes_on_the_results": {"notes": ["Part of Bi 6p lies far down, among the s bands, which pull its lower mark down to −12.4 eV, and can pull its centre too, which comes out at −5.11 eV, so neither is given as a value.", "Within 1.5 eV of the Fermi level the density of states, per eV and atom and averaged over about 0.1 eV, is highest (0.51) at +1.05 eV. Within 1.5 eV of the Fermi level it is lowest (0.002) at −1.35 eV.", "The remaining notes are on the crystal's structure and ground state.", "Started from a learned potential's guess instead, DFT relaxes the crystal into another form, with space group P2_1/m and 26.60 Å³ per atom, which is 33 meV per atom lower, and which the energy above the hull doesn't count.", "Spin–orbit coupling takes the ground state's density of states at the Fermi level from 0.27 to 0.33 per eV per atom."]}, "run_times": {"this_property": ["Our DFT code, r²SCAN+rVV10 single point with density of states (14 atoms, 108 k-points, 816-point k-mesh for the density of states): 56 s on 16 vCPUs (AMD EPYC)."]}}